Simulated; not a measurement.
{"formula": "LiGaSi", "space_group": "F-43m", "property": "dielectric response", "method": {"name": "r²SCAN perturbation theory, at 0 K", "program": "dft", "known_error": "In our tests against measurements, in r²SCAN, electronic permittivities of main-group and closed-shell compounds were typically 4% too high (65 crystals), and static ones under 20 were 4% off (85, mostly measured at room temperature)."}, "notes": ["In our tests on crystals that have gaps under 1.5 eV and no Pb or Bi, the electronic permittivity was up to 40% off.", "The indices and the reflectance, at normal incidence, hold well below the gap and above the vibrations, and the polarisability is by Clausius and Mossotti's relation.", "The listed frequencies are harmonic, at Γ and transverse, with each degenerate set given once. Stability away from Γ wasn't calculated.", "The static permittivity is for a cell that keeps its shape, so it leaves out any part from a piezoelectric strain.", "The remaining notes are on the crystal's structure and ground state.", "A real form can lie above another if it is made at high pressure or temperature. DFT can also misrank two forms, as r²SCAN puts rutile above anatase, and hcp Co above bcc."], "caution": "Some of these results are doubtful; see the notes after them.", "structure": {"cell": {"a": 5.828}, "sites": [["Li", "4a", 0, 0, 0], ["Ga", "4c", 0.25, 0.25, 0.25], ["Si", "4b", 0.5, 0.5, 0.5]], "relaxed_in": "r²SCAN", "starting_structure": "a calculated one from the Materials Project"}, "values": {"static_permittivity": 19.8, "electronic_permittivity": 17.4, "ionic_permittivity": 2.42, "refractive_index": 4.17, "principal_refractive_indices": [4.167, 4.167, 4.167], "birefringence": 0.0, "reflectance_below_the_gap": 0.376, "electronic_polarisability_Å3_per_formula_unit": 9.99, "static_permittivity_tensor": [[19.8, 0, 0], [0, 19.8, 0], [0, 0, 19.8]], "electronic_permittivity_tensor": [[17.4, 0, 0], [0, 17.4, 0], [0, 0, 17.4]], "born_charges_e": [{"site": "Li", "mean": 1.13}, {"site": "Ga", "mean": 0.32}, {"site": "Si", "mean": -1.45}], "infrared_active_frequencies_cm-1": [326, 329], "permittivity_that_each_adds": [1.52, 0.9], "other_optical_frequencies_cm-1": [], "highest_polar_longitudinal_frequency_cm-1": 349}, "ground_state": {"method": "r²SCAN", "program": "dft", "energy_above_hull_meV_per_atom": 44, "magnetic_order": "none"}, "notes_on_the_results": {"notes": ["The k-mesh may be coarse for the vibrations. It wasn't refined further, since a small error in their forces would change the static permittivity by under 4%.", "Of the 2.42 that the ions add to the mean permittivity, 1.52 comes from the vibration at 326 cm⁻¹ (kinetic energy 69% Si, 17% Ga and 14% Li) and 0.90 from that at 329 cm⁻¹ (80% Li and 16% Ga). The polar vibrations' mean frequency, weighted by what each adds and taken over inverse squares, is 327 cm⁻¹.", "The lowest optical vibration's kinetic energy is 69% Si, 17% Ga and 14% Li, and the highest one's 80% Li and 16% Ga.", "The remaining notes are on the crystal's structure and ground state.", "Another structure of this formula, one built by analogy with a form of LiGaGe, in space group P6_3mc, lies 37 meV per atom below the crystal.", "In r²SCAN, a gap as narrow as this crystal's is often half the real one, or less."]}, "run_times": {"this_property": ["r²SCAN DFPT Γ-point phonons, permittivity and Born charges with their ground state (3 atoms, 7×7×7 k-mesh, 12×12×12 k-mesh for the density and further k-points of its own for the field's response): 52 s on 4 vCPUs (Intel Xeon)."]}}